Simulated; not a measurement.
{"formula": "PtInSb", "space_group": "F-43m", "property": "optical response and colour of a metal", "method": {"name": "r²SCAN", "program": "dft", "known_error": "In our tests on 21 metals, its reflectance near 633 nm missed the measured one by 4 percentage points in the median, but by 19 to 28 in copper, TiN and AuAl₂, and in an earlier test by 38 in VN."}, "notes": ["The spectrum is that of independent particles, without local fields or spin–orbit coupling. The free electrons' damping isn't calculated, but taken as 0.1 eV. The transitions between bands are smeared by 0.1 eV, and their lifetimes, which would smooth peaks and dips, are left out.", "A reflectance is a flat surface's at normal incidence, and the colour is that of its mirror reflection in daylight. They and ε are means over polarisations. The film is free-standing and has that mean ε, and the sunlight is AM1.5G. The sphere is far smaller than the wavelength, and a value for a range is a mean over photon energy. The dip is the lowest clear local minimum from 390 to 750 nm, and its place is only rough.", "The lowest plasmon is taken as the first energy at which ε₁ rises through zero with an ε₂ under 2, or under 5 if that zero is sharp. The strongest peak of energy loss can lie far higher. Over 8 eV ε₁ often grazes zero, so the plasmon can be many eV wide, and another zero could have counted. Its energy hasn't been tested against measurement."], "structure": {"cell": {"a": 6.477}, "sites": [["Pt", "4a", 0, 0, 0], ["In", "4c", 0.25, 0.25, 0.25], ["Sb", "4d", 0.75, 0.75, 0.75]], "relaxed_in": "r²SCAN", "starting_structure": "a calculated one from the Open Quantum Materials Database"}, "values": {"unscreened_plasma_energy_of_free_electrons_eV": 5.07, "lowest_plasmon_eV": 13.45, "interband_onset_eV": null, "reflectance_percent": {"450 nm": 57, "550 nm": 49, "633 nm": 43, "650 nm": 42}, "permittivity_at_633_nm": {"ε1": 7.9, "ε2": 15}, "dip_in_reflectance": {"wavelength_nm": 670, "reflectance_percent": 42}, "interband_ε2": {"0.5 eV": 33, "0.75 eV": 39, "1 eV": 25, "1.25 eV": 19, "1.5 eV": 16, "2 eV": 15, "3 eV": 19, "5 eV": 7.6}, "colour_CIELAB": {"L*": 75, "a*": -1, "b*": -9, "C*": 9}, "sunlight_absorbed_by_an_opaque_piece_percent": 43, "daylight_through_a_10_nm_film_percent": 23, "absorption_of_a_small_sphere_in_water_um2_per_um3": {"400 to 700 nm": 11, "700 to 1350 nm": 7.5}, "mean_interband_ε2_from_800_to_2500_nm": 27}, "ground_state": {"method": "r²SCAN", "program": "dft", "energy_above_hull_meV_per_atom": 110, "magnetic_order": "none"}, "notes_on_the_results": {"notes": ["The mean ε₁ first rises through zero at 1.64 eV, but with an ε₂ of 14 that is too damped to count as a plasmon. The lowest zero that is sharp, or has little loss, is the plasmon at 13.45 eV.", "Up to 8 eV, the mean ε₂ of the transitions between bands has local peaks of 40 at 0.7 eV, 25 at 2.8 eV, 12 at 5.6 eV and 4.8 at 7.3 eV. It is already over 1 at 0.3 eV, the lowest energy that is looked at, so no onset is given. A clear window, in which it stays under 1 just above the plasmon, is looked for only where the plasmon lies under 5 eV.", "Between 0.5 and 5 eV, a small sphere of it in water absorbs with its most prominent peak at 4.84 eV, where its cross-section for each volume is 59 μm² per μm³ and ε is −0.58 + 7.7i. The sphere's plasmon needs ε₁ near −3.5 and a small ε₂."]}, "run_times": {"this_property": ["r²SCAN single point with independent-particle optics (3 atoms, 1,024 k-points, 49 bands, k·p interpolation between the k-points): 31 s on 4 vCPUs (Intel Xeon)."]}}